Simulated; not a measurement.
{"formula": "NiPdAuIn", "space_group": "F-43m", "property": "Bader charges", "method": {"name": "r²SCAN, with Bader's analysis of the density", "program": "our DFT code", "known_error": "In our tests on over 100 crystals, our DFT code's and VASP's mean charges of an element differed by 0.01 e in the median, and by about 0.3 e at most, in perchlorates, where our DFT code's match a calculation with all the electrons."}, "notes": ["A Bader charge is not an oxidation state: in a salt it's usually smaller, and in an alloy it also counts how the atoms share the space.", "Our own script averages the atoms' charges, and gives any maximum of the density on a bond between two like atoms of a non-metal or metalloid to those atoms.", "Electrons between the atoms, as in an electride, count as an atom's unless the density has a maximum there.", "The values leave out spin–orbit coupling."], "values": {"mean_charges_e": {"Ni": 0.06, "Pd": -0.31, "Au": -0.48, "In": 0.72}, "mean_basin_volumes_Å3": {"Ni": 12.5, "Pd": 16.1, "Au": 18.7, "In": 15.2}}, "structure": {"cell": {"a": 6.3}, "sites": [["Ni", "4a", 0, 0, 0], ["Pd", "4b", 0.5, 0.5, 0.5], ["Au", "4c", 0.25, 0.25, 0.25], ["In", "4d", 0.75, 0.75, 0.75]], "relaxed_in": "r²SCAN", "starting_structure": "a calculated one from the Open Quantum Materials Database"}, "ground_state": {"method": "r²SCAN", "program": "our DFT code", "energy_above_hull_meV_per_atom": 90, "magnetic_order": "none"}, "run_times": {"this_property": ["Our DFT code, r²SCAN single point with Bader charges (4 atoms, 15×15×15 k-mesh): 34 s on 4 vCPUs (Intel Xeon)."]}}